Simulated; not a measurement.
{"formula": "C13HF9N2", "space_group": "P-1", "property": "Bader charges", "method": {"name": "r²SCAN+rVV10, with Bader's analysis of the density", "program": "our DFT code", "known_error": "In our tests on over 100 crystals, our DFT code's and VASP's mean charges of an element differed by 0.01 e in the median, and by about 0.3 e at most, in perchlorates, where our DFT code's match a calculation with all the electrons."}, "notes": ["Sites are numbered by element in the order of the structure's list, and are given only where an element's atoms differ by 0.05 e or more.", "A Bader charge is not an oxidation state: in a salt it's usually smaller, and in an alloy it also counts how the atoms share the space.", "Our own script averages the atoms' charges, and gives any maximum of the density on a bond between two like atoms of a non-metal or metalloid to those atoms.", "The remaining notes are on the crystal's structure and ground state.", "In a crystal of molecules, the gap in r²SCAN+rVV10 was typically 35 to 45% narrower than by G₀W₀ in our tests."], "values": {"mean_charges_e": {"C": 0.54, "H": 0.53, "N": -0.78, "F": -0.66}, "charges_of_unlike_sites_e": {"C1": 0.09, "C2": 0.03, "C3": 0.62, "C4": 0.65, "C5": 0.65, "C6": 0.59, "C7": 0.59, "C8": 0.64, "C9": 0.65, "C10": 0.65, "C11": 0.65, "C12": 0.5, "C13": 0.65, "N1": -0.7, "N2": -0.86}, "mean_basin_volumes_Å3": {"C": 8.0, "H": 2.5, "N": 12.5, "F": 15.2}}, "structure": {"cell": {"a": 3.602, "b": 12.265, "c": 13.661, "alpha": 68.08, "beta": 82.4, "gamma": 89.61}, "sites": [["C", "2i", 0.0125, 0.1197, 0.206], ["C", "2i", 0.0243, 0.8893, 0.2639], ["C", "2i", 0.0227, 0.137, 0.3012], ["C", "2i", 0.0304, 0.3567, 0.6566], ["C", "2i", 0.0724, 0.7581, 0.6876], ["C", "2i", 0.0865, 0.7836, 0.8792], ["C", "2i", 0.1108, 0.0092, 0.1938], ["C", "2i", 0.1622, 0.7011, 0.2432], ["C", "2i", 0.1816, 0.6656, 0.7729], ["C", "2i", 0.1761, 0.1724, 0.635], ["C", "2i", 0.186, 0.6786, 0.8694], ["C", "2i", 0.1864, 0.8236, 0.2044], ["C", "2i", 0.2009, 0.2936, 0.5965], ["H", "2i", 0.4824, 0.8905, 0.0433], ["N", "2i", 0.3037, 0.0131, 0.1026], ["N", "2i", 0.351, 0.9021, 0.1096], ["F", "2i", 0.0486, 0.7449, 0.5966], ["F", "2i", 0.0641, 0.4732, 0.615], ["F", "2i", 0.0975, 0.7897, 0.9745], ["F", "2i", 0.1429, 0.0534, 0.3835], ["F", "2i", 0.2816, 0.5659, 0.7626], ["F", "2i", 0.2933, 0.5913, 0.9514], ["F", "2i", 0.3232, 0.6424, 0.1853], ["F", "2i", 0.3547, 0.1174, 0.5765], ["F", "2i", 0.3984, 0.3544, 0.5024]], "relaxed_in": "r²SCAN+rVV10", "starting_structure": "a measured one from the Crystallography Open Database"}, "ground_state": {"method": "r²SCAN+rVV10", "program": "our DFT code", "energy_above_hull_meV_per_atom": 326, "magnetic_order": "none"}, "notes_on_the_results": {"notes": ["The basins leave out 3% of the cell, where the density is under 0.001 electrons per bohr³.", "The remaining notes are on the crystal's structure and ground state.", "Its volume ends 7% smaller than in the measured structure from which it began. The calculation leaves out thermal and zero-point expansion."]}, "run_times": {"this_property": ["Our DFT code, r²SCAN+rVV10 single point with Bader charges (50 atoms, 84 k-points): 43 s on 16 vCPUs (Intel Xeon)."]}}